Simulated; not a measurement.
{"formula": "MgCd3S4", "space_group": "P-43m", "property": "Seebeck coefficient against doping and temperature", "of": {"carriers": "holes"}, "method": {"name": "Boltzmann equation at a constant relaxation time, on r²SCAN's bands with spin–orbit coupling and without rVV10", "program": "The DFT code and BoltzTraP2 26.3.1"}, "notes": ["BoltzTraP2 interpolated the bands from 110 k-points that symmetry leaves distinct, and misses further points near the edges by about 1 meV.", "Each mass is that of one parabolic band with as many holes and the same conductivity or Seebeck coefficient.", "While one sign of carrier conducts, the coefficient depends on how the relaxation time changes with energy, and not on its length. The second set of values has scattering in proportion to the density of states, which in doped crystals missed measurements by more, nearly always falling short, and sometimes had the wrong sign.", "Doping only moves the Fermi level in the static crystal's bands, which is crude at 10²¹ per cm³. Phonon drag and polarons are left out, and whether the crystal can be so doped or so heated isn't calculated.", "The remaining notes are on the crystal's structure and ground state.", "The gap in r²SCAN+rVV10 is typically 20 to 30% too narrow, by our tests."], "caution": "Some of these results are doubtful; see the notes after them.", "structure": {"cell": {"a": 5.798}, "sites": [["Mg", "1a", 0, 0, 0], ["Cd", "3c", 0, 0.5, 0.5], ["S", "4e", 0.2435, 0.2435, 0.2435]], "relaxed_in": "r²SCAN+rVV10", "starting_structure": "a calculated one from the Alexandria database"}, "values": {"net_doping_per_cm3": [1e+18, 1e+19, 1e+20, 1e+21], "seebeck_coefficient_microvolt_per_K": {"300 K": [629, 432, 243, 88], "600 K": [728, 529, 333, 151], "900 K": [778, 580, 382, 192]}, "seebeck_coefficient_with_scattering_by_density_of_states_microvolt_per_K": {"300 K": [551, 355, 179, 60], "600 K": [665, 467, 274, 107], "900 K": [720, 522, 326, 143]}, "conductivity_over_relaxation_time_1e18_per_ohm_m_s": {"300 K": [0.024, 0.24, 2.4, 25], "600 K": [0.024, 0.24, 2.4, 24], "900 K": [0.024, 0.24, 2.4, 23]}, "fermi_level_below_the_valence_band_top_eV": {"300 K": [-0.12, -0.06, 0.01, 0.13], "600 K": [-0.29, -0.18, -0.05, 0.11], "900 K": [-0.5, -0.32, -0.14, 0.07]}, "conductivity_mass_in_electron_masses": {"300 K": [1.2, 1.2, 1.2, 1.1], "600 K": [1.2, 1.2, 1.2, 1.2], "900 K": [1.2, 1.2, 1.2, 1.2]}, "seebeck_mass_in_electron_masses": {"300 K": [2.9, 2.9, 3.0, 3.1], "600 K": [3.1, 3.1, 3.1, 3.1], "900 K": [3.0, 3.0, 3.0, 3.0]}, "highest_power_factor_over_relaxation_time_1e10_W_per_m_K2_s": {"300 K": 20, "600 K": 55, "900 K": 85}, "doping_at_that_power_factor_per_cm3": {"300 K": 6e+20, "600 K": 1e+21, "900 K": 1e+21}, "seebeck_coefficient_at_that_power_factor_microvolt_per_K": {"300 K": 122, "600 K": 151, "900 K": 192}, "gap_of_these_bands_eV": 2.13}, "ground_state": {"method": "r²SCAN+rVV10", "program": "dft", "energy_above_hull_meV_per_atom": 17, "magnetic_order": "none"}, "notes_on_the_results": {"notes": ["The bands have a gap of 2.13 eV, against a gap of 2.15 eV without spin–orbit coupling.", "Within 0.3 eV of their top, the valence bands have maxima at Γ (one valley, shared by 2 bands) and at Γ (one valley, 0.05 eV lower).", "The highest power factor is sought among the dopings of 10¹⁷ to 10²¹ per cm³ that give the coefficient the carriers' own sign, and leave the Fermi level within 0.5 eV of the gap. At 600 and 900 K it is still rising at one of those limits."], "on_the_method": {"known_error": "In our only tests with gaps over 1 eV in r²SCAN, on three oxides and TiCoSb, whose gaps reach 2.2 eV, it fell short of all 14 measured coefficients, typically by a third."}}, "run_times": {"this_property": ["r²SCAN single point, 2 runs (8 atoms): 6 s (54 k-points) and 8 s (256 k-points) on 4 vCPUs (AMD EPYC).", "r²SCAN single point with band energies, 2 runs (8 atoms, 54 k-points): 7 s (bands at 2 k-points) and 9 s (bands at 19 k-points) on 4 vCPUs (AMD EPYC).", "r²SCAN+SOC single point with band energies (8 atoms, 54 k-points, bands at 19 k-points): 26 s on 4 vCPUs (AMD EPYC).", "r²SCAN+SOC single point with band energies, 2 runs (8 atoms, 54 k-points): 14 s (bands at 44 k-points) and 18 s (bands at 67 k-points) on 16 vCPUs (AMD EPYC).", "BoltzTraP2, band interpolation and Boltzmann transport (8 atoms, 18 bands, 110 irreducible k-points): 7 s on 4 vCPUs (AMD EPYC).", "BoltzTraP2, band interpolation and search for valleys (8 atoms, 18 bands, 110 irreducible k-points): 3 s on 4 vCPUs (AMD EPYC).", "Together these used 13 vCPU-minutes."]}}